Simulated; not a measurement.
{"formula": "Y3ZnAl2", "space_group": "P-3m1", "property": "relaxed structure and formation energy", "method": {"name": "r²SCAN", "program": "dft", "known_error": "On alloys and other crystals with few anions or none in our tests, it missed measured formation enthalpies by 0.05 eV per atom and volumes by 1.5% on average. Its competing phases and elements may have used any of our builds. Put on one zero, their energies agreed within 0.13 meV per atom in nine of ten, but about one magnetic run in fifty ended in another state."}, "notes": ["A learned potential took the relaxation's first steps, and DFT finished it. No distortion of lower symmetry was looked for, except any that an order of spins or orbitals brings, so the crystal may be unstable against one.", "The hull is built from a list of measured and predicted phases of these elements, in the same method. Most of those were relaxed by a learned potential and then loosely by DFT, which in a few left the potential's cell as it was.", "In our tests the cohesive energies of 22 transition metals missed by 0.4 eV per atom on average, and a compound carries its elements' errors in proportion.", "The states at the Fermi level are averaged over about 0.1 eV.", "A label such as Y1 counts that element's sites, in the structure's order.", "The formation energy is relative to hcp Y (ferromagnetic in r²SCAN, unlike the real metal; the moments lower that metal by about 40 meV per Y atom), hcp Zn and fcc Al."], "structure": {"cell": {"a": 5.084, "c": 12.458}, "sites": [["Y", "2c", 0, 0, 0.2479], ["Y", "2d", "1/3", "2/3", 0.0837], ["Y", "2d", "1/3", "2/3", 0.586], ["Zn", "2d", "1/3", "2/3", 0.8338], ["Al", "1a", 0, 0, 0], ["Al", "1b", 0, 0, 0.5], ["Al", "2d", "1/3", "2/3", 0.3322]], "relaxed_in": "r²SCAN", "before_relaxation": {"source": "a guess, made by putting other elements into a known structure and scaling its cell", "space_group": "P-3m1", "cell": {"a": 5.111, "c": 12.478}, "sites": [["Y", "2c", 0, 0, 0.2503], ["Y", "2d", "1/3", "2/3", 0.0823], ["Y", "2d", "1/3", "2/3", 0.5825], ["Zn", "2d", "1/3", "2/3", 0.8321], ["Al", "1a", 0, 0, 0], ["Al", "1b", 0, 0, 0.5], ["Al", "2d", "1/3", "2/3", 0.3276]]}}, "values": {"formation_energy_eV_per_atom": -0.433, "energy_above_hull_meV_per_atom": 15, "cohesive_energy_eV_per_atom": 3.94, "band_gap_eV": 0.0, "states_at_fermi_level_per_eV_per_atom": 0.47, "unenhanced_sommerfeld_coefficient_mJ_per_K2_per_mol_of_atoms": 1.12, "density_g_per_cm3": 4.6, "volume_Å3_per_atom": 23.24, "magnetic_order": "none", "dimensions_of_bonding": 3, "is_polar": false, "nearest_neighbours_Å": {"Y–Al": 3.09, "Y–Zn": 3.09}, "neighbours": {"Y1": "5 Al (1 at 3.09, 3 at 3.12 and 1 at 3.14 Å), 3 Zn at 3.11 Å and 6 Y (3 at 3.58 and 3 at 3.59 Å)", "Y2": "4 Al (1 at 3.10 and 3 at 3.11 Å), 4 Zn at 3.11 Å and 6 Y (3 at 3.58 and 3 at 3.60 Å)", "Y3": "1 Zn at 3.09 Å, 7 Al (3 at 3.11, 3 at 3.12 and 1 at 3.16 Å) and 6 Y (3 at 3.59 and 3 at 3.63 Å)", "Zn": "8 Y (1 at 3.09 and 7 at 3.11 Å) [cube]", "Al1, Al2 and Al3": "8 Y at 3.09 to 3.16 Å"}, "shortest_distances_of_other_pairs_Å": {"Zn–Al": 3.59, "Al–Al": 3.6}, "lowest_mixture_of_other_formulas": [{"formula": "YAl", "space_group": "Pbcm", "share_of_atoms": 0.667, "formation_energy_eV_per_atom": -0.479, "structure_is_by_analogy": true}, {"formula": "YZn", "space_group": "Pm-3m", "share_of_atoms": 0.333, "formation_energy_eV_per_atom": -0.386}], "energy_above_that_mixture_meV_per_atom": 15}, "notes_on_the_results": {"notes": ["Another structure of this formula, one from Alexandria in space group P4/mmm, is level with the crystal, and has nearly the same volume.", "No lower state came from starting with parallel or opposed spins."]}, "run_times": {"relaxation_and_ground_state": ["The learned potential PET-MAD, first guess at the structure, which DFT may not use (12 atoms): 15 s on 4 vCPUs (AMD EPYC).", "r²SCAN single point, 12 runs (12 atoms): from 14 s (144 k-points, light settings) to 50 s (144 k-points, spin-polarised, light settings) on 4 vCPUs (Intel Xeon), summing to 5.5 min.", "r²SCAN relaxation (12 atoms, 144 k-points, 4 steps): 7 s on 16 vCPUs (AMD EPYC).", "r²SCAN single point with band energies (12 atoms, 243 k-points, bands at 110 k-points): 13 s on 16 vCPUs (Intel Xeon).", "Together these used 29 vCPU-minutes."]}}